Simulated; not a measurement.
{"formula": "CaCu1.5Rh0.5Si2", "space_group": "I4/mmm", "property": "random alloy", "of": {"alloy": "Ca(Cu1-xRhx)2Si2", "x": 0.25}, "method": {"name": "r²SCAN on a special quasirandom cell of 60 atoms, at 0 K and without the entropy of mixing", "program": "The DFT code, and icet 4.0 for the arrangement", "known_error": "We have no test on such alloys, and in our tests on eight alloys of two metals, the mixing energy missed the measured or fitted one by 17 meV per atom on average, and by 48 in Cu–Au."}, "notes": ["Neither end member was found to have moments, and the cell was calculated without spin.", "The distances are means over each shared site's 4 nearest atoms.", "The formation energy is relative to fcc Ca, fcc Cu, fcc Rh and diamond Si."], "values": {"mixing_energy_meV_per_atom": 25.3, "interaction_parameter_eV_per_shared_site": 0.337, "formation_energy_eV_per_atom": -0.561, "density_g_per_cm3": 4.97, "volume_Å3_per_atom": 16.24, "volume_above_vegards_law_percent": 0.3, "mean_nearest_neighbour_distances_Å": {"Cu–Si": 2.39, "Rh–Si": 2.37}}, "structure": {"cell": {"a": 4.066, "c": 9.822}, "sites": [["Ca", "2a", 0, 0, 0], [{"Cu": 0.75, "Rh": 0.25}, "4d", 0, 0.5, 0.25], ["Si", "4e", 0, 0, 0.3773]], "relaxed_in": "r²SCAN", "starting_structure": "one between the relaxed CaCu2Si2 and CaRh2Si2, both begun in the structure of CaCu2Si2, which is a measured one from the Crystallography Open Database"}, "ground_state": {"method": "r²SCAN", "program": "dft", "energy_above_hull_meV_per_atom": 25}, "notes_on_the_results": {"notes": ["The mixing energy takes the end members on the cell's own k-points, and would be 25.1 meV per atom with them on their usual meshes. In our tests on small cells of metals, the k-points left errors of up to 4 meV per atom in the mixing energy.", "The structure is the supercell's average, in CaCu2Si2's symmetry, and the atoms lie up to 0.06 Å from its sites. A learned potential took the relaxation's first steps, and DFT finished it."]}, "run_times": {"this_property": ["r²SCAN single point, 5 runs (5 atoms): from 7 s (128 k-points, spin-polarised) to 10 s (1,125 k-points) on 4 vCPUs (AMD EPYC), summing to 40 s.", "r²SCAN relaxation, 2 runs (5 atoms): 12 s (512 k-points, 6 steps) and 15 s (1,125 k-points, 5 steps) on 4 vCPUs (AMD EPYC).", "r²SCAN single point with band energies (5 atoms, 576 k-points, bands at 284 k-points): 16 s on 4 vCPUs (AMD EPYC).", "The learned potential PET-MAD, first guess at the structure, which DFT may not use (5 atoms): 9 s on 4 vCPUs (AMD EPYC).", "r²SCAN single point, 7 runs (5 atoms): from 3 s (400 k-points, light settings) to 31 s (1,200 k-points) on 4 vCPUs (AMD EPYC), summing to 66 s.", "r²SCAN single point (60 atoms, 100 k-points): 1.8 min on 16 vCPUs (AMD EPYC).", "r²SCAN relaxation, 2 runs (5 atoms): 5 s (512 k-points, 6 steps) and 7 s (1,125 k-points, 5 steps) on 4 vCPUs (AMD EPYC).", "r²SCAN relaxation (60 atoms, 48 k-points, 4 steps): 85 s on 16 vCPUs (AMD EPYC).", "r²SCAN single point with band energies (5 atoms, 512 k-points, bands at 284 k-points): 7 s on 4 vCPUs (AMD EPYC).", "The learned potential PET-MAD, relaxations of the shaken end members, with the choice of their supercell (60 atoms): 39 s on 4 vCPUs (AMD EPYC).", "icet and the learned potential PET-MAD, search for a special quasirandom structure, and its relaxation to start DFT from (60 atoms): 26 s on 4 vCPUs (AMD EPYC).", "Together these used 67 vCPU-minutes.", "Its runs, timed or not, include those on its pure end members."]}}